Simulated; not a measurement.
{"property": "migration barrier, by several methods", "host": "GaN", "host_structure": "wurtzite", "defect": "interstitial Hf", "charge": 4, "unpaired_electrons": 0, "definition": "The highest point of the lowest path that was found on which the guest can travel without end in at least one direction, counted from the defect's lowest form (a form is a relaxed local minimum), at a fixed charge and spin. As for diffusion in equilibrium, the path needn't pass through that form, though a guest that starts there has to get out of it first. The guest may take a host atom's site while that atom stays beside it (within 3.3 Å for the lowest form, unless the path has a lower one, and about 4.7 Å on the way, or 0.3 Å more in the larger cell). It leaves out the energy to form the defect, and any trapping at others. That path is r²SCAN's, for travel within the (0 0 1) plane. A rough first look in r²SCAN tried the charges +4, +3 and +2. This one was taken as the lowest of those over part of the gap. It needn't be the stable one at a given Fermi level.", "in_every_method": "The structures are r²SCAN's, in fixed supercells on the host's r²SCAN lattice, and the other methods' values are at those. A method shares the doubts of those that it builds on. There is no zero-point, thermal or spin–orbit term, and the two functionals have no added dispersion term. The values are for supercells with no spin polarisation, and a state with opposite moments on two parts of the defect can be lower. A charged cell has a uniform background, and no correction, which would nearly cancel in a barrier.", "check_against_measurements": "Only the two functionals were set against measurements of anything like this defect. The search can miss a lower form or path, which no later method would mend, and a measured barrier can include trapping or be along a harder direction.", "methods": [{"method": "r²SCAN", "program": "dft", "how": "Plane-wave PAW DFT, on the host's r²SCAN lattice, with the supercell fixed and all atoms free. Forms were relaxed from many starts and joined by climbing-image elastic bands, in r²SCAN at 420 eV, in 96 sites with one mean-value k-point. The search then went on from its low forms and hops in 300 sites with one mean-value k-point. In all it took 164 relaxations and 119 bands in r²SCAN. r²SCAN's barrier is from single points on the deciding structures, at 520 eV with 2×2×2 k-points. Those runs were made earlier, and aren't among the times below.", "known_error": "It missed 10 loosely measured barriers of interstitials, most in nitrides, by 0.43 eV on average (at worst 1.15 too low).", "doubts": ["Some of these results are doubtful; see the notes after them."], "barrier_eV": 1.62, "notes_on_the_results": {"doubts": ["In r²SCAN a form with the displaced host atom further from the guest, or the host further rearranged, lies up to 0.2 eV below the lowest compact form. It isn't the zero here, so the barrier may be too low by that much, or the defect may break up before it travels."]}}, {"method": "HSE06", "program": "dft", "how": "r²SCAN's value, plus the change from r²SCAN to HSE06 in self-consistent single points, in 96 sites at 520 eV with one mean-value k-point.", "known_error": "With its own structures it did about as well as r²SCAN on those.", "barrier_eV": 1.7}, {"method": "RPA+ on r²SCAN's orbitals", "program": "dft", "how": "r²SCAN's value, plus the change from r²SCAN to exact exchange with random-phase correlation and a local short-range correction, evaluated once on r²SCAN's orbitals. That is for the whole cell of 96 sites at 500 eV, without the cores' correlation, at the one k-point (½, ½, 0).", "known_error": "It wasn't checked on this sort of defect, and was no nearer than r²SCAN to other guests' measured barriers. Another k-point moved its change by up to 0.24 eV in a test with a small gap, and by 0.03 or less in four others.", "barrier_eV": 1.77, "each_run_with_its_scf": ["30.8 minutes on 32 vCPUs, with 29 GiB", "31.5 minutes on 32 vCPUs, with 29 GiB"]}, {"method": "RPA+ on HSE06's orbitals", "program": "dft", "how": "HSE06's value, plus the change from HSE06 to exact exchange with random-phase correlation and a local short-range correction, evaluated once on HSE06's orbitals. That is for the whole cell of 96 sites at 500 eV, without the cores' correlation, at the one k-point (½, ½, 0).", "known_error": "It wasn't checked on this sort of defect, and was no nearer than r²SCAN to other guests' measured barriers. Other k-points moved its change by up to 0.05 eV in five hops in Si and Ge.", "barrier_eV": 1.78, "each_run_with_its_scf": ["38.4 minutes on 32 vCPUs, with 37 GiB", "36.2 minutes on 32 vCPUs, with 37 GiB"]}, {"method": "CCSD(T) embedded in RPA+", "program": "dft", "how": "The value in RPA+ on HSE06's orbitals, plus the change when coupled cluster with singles, doubles and perturbative triples replaces it for a region around the defect, in the same cell and at the same k-point. It keeps about 8 to 11 virtual natural orbitals for each occupied one, with an MP2 correction for more. The rest of the crystal stays in RPA+.", "known_error": "It wasn't checked on this sort of defect, and was no nearer than r²SCAN to other guests' measured barriers. A larger region or more virtual orbitals moved it by up to 0.03 eV in five simple closed-shell hops.", "why_null": "It wasn't run, since a region of whole shells, with all the nearest neighbours of the atoms that change, would have over about 48 occupied orbitals, the limit that was set for these machines' memory.", "barrier_eV": null}], "structures": {"about": "r²SCAN's places in the smaller cell, in Å, of the atoms near the change, at the minimum and then at the saddle, where like atoms are paired by nearness. The saddle needn't lie beside the minimum, so the arrows needn't show a single hop, and an atom's periodic image may be nearer to the guest than the place that is shown.", "unit_cell_ang": [[3.183, 0.0, 0.0], [-1.591, 2.757, 0.0], [0.0, 0.0, 5.183]], "supercell_ang": [[0.0, 0.0, -10.367], [9.549, -5.513, 0.0], [-9.549, -5.513, 0.0]], "atoms": ["Hf 0.00 0.00 0.00 → 0.53 -0.38 -0.56", "Ga 1.51 -0.87 -1.97 → 2.74 0.07 -2.26", "N 3.07 -1.77 -1.73 → 2.90 -1.64 -1.59", "N 1.25 1.05 -1.59 → 1.34 1.21 -1.65", "N 1.32 -0.76 1.22 → 1.35 -0.79 1.21", "N 4.47 1.05 -1.61 → 4.36 1.00 -1.63", "N -0.28 -1.60 -1.59 → -0.43 -1.76 -1.64", "N 1.35 -0.78 -4.03 → 1.37 -0.72 -4.11", "N -1.76 -0.76 0.92 → -1.75 -0.78 0.91", "N -0.22 1.91 0.92 → -0.21 1.90 0.92", "Ga 3.13 -1.81 -3.72 → 2.96 -1.86 -3.72", "Ga 1.32 1.19 -3.66 → 1.21 1.22 -3.82", "Ga 4.54 -0.77 -0.97 → 4.62 -0.89 -0.83", "Ga -0.35 2.25 -1.18 → -0.38 2.19 -1.00", "Ga -2.12 -0.83 -1.18 → -2.09 -0.84 -1.03", "Ga 4.52 1.06 -3.56 → 4.60 1.11 -3.70", "Ga 2.91 1.98 -0.95 → 2.93 2.21 -0.83", "N -1.84 1.06 -1.59 → -1.81 1.02 -1.60", "Ga -0.26 -1.88 1.87 → -0.29 -1.80 1.79", "Ga 1.50 1.17 1.87 → 1.39 1.12 1.77", "Ga -0.37 -1.74 -3.66 → -0.28 -1.70 -3.58", "N 2.94 2.01 -4.17 → 2.93 2.00 -4.19", "N 4.58 -0.75 -4.25 → 4.50 -0.77 -4.18", "Ga -1.95 1.12 1.70 → -1.85 1.05 1.62", "Ga 2.94 -3.54 -0.97 → 2.87 -3.51 -0.95"]}, "run_times": ["r²SCAN single point, in the DFT code, 2 runs (97 atoms): 10 to 12 s each on 16 vCPUs (AMD EPYC).", "HSE06 single point, in the DFT code, 2 runs (97 atoms): 47 to 67 s each on 16 vCPUs (AMD EPYC).", "RPA+ single point on r²SCAN's orbitals, in the DFT code, 2 runs (97 atoms): 1,848 to 1,891 s each on 32 vCPUs (AMD EPYC).", "RPA+ single point on HSE06's orbitals, in the DFT code, 2 runs (97 atoms): 2,174 to 2,303 s each on 32 vCPUs (AMD EPYC)."]}